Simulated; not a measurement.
{"material": "amorphous In₃₈Hf₂₉Zn₂₃Sn₁₀ oxide", "family": "amorphous oxide semiconductors", "design": {"base": "In", "second": "Zn", "second_percent": 23, "third": "Hf", "third_percent": 29, "fourth": "Sn", "fourth_percent": 10}, "nominal_atomic_percent": {"Hf": 11.24, "In": 14.73, "O": 61.24, "Sn": 3.88, "Zn": 8.91}, "method": "One cell of this glass, which learned potentials quenched from the melt and DFT then relaxed. One cell's values scatter about the glass's. Springs kept the hot anions from pairing. So fast a quench leaves more disorder than a real glass has, and the composition may really crystallise or unmix. VASP then calculated the cells in r²SCAN+rVV10 at one k-point, without spin. A cell counts as relaxed if no force is over 0.15 eV/Å. A learned potential proposes how the ions follow a strain or a field, and directions in which it slides are pinned. That can leave one cell's modulus a fifth too high. The moduli are Voigt's averages, an upper bound. Neighbours are counted within 1.32 times the cation's usual distance to its three nearest anions, and their means are over the cations. The mean bond length averages each kind of bond's median. The formation energy is from the elements' crystals and molecules, whose runs had their own cutoff and k-meshes, with no correction. The electrons' responses are plain r²SCAN's. The spectrum is of independent electrons on a finer mesh, with the empty bands raised by HSE06's shift. Tauc's line is fitted where α is 30,000 to 200,000 per cm, and no gap is given where it ends well below the cells' lowest transitions. The index is at 633 nm, from ε∞ in a finite field, with that spectrum's dispersion.", "check_against_measurements": {"summary": "Against measurements on dense films and bulk glasses of oxides and oxynitrides, this method's mean error, and its root-mean-square error in a change, were: density 1% low and 5% (45 cases); Young's modulus 18% low and 21% (29 cases); index 1% high and 3% (34 cases); dielectric constant κ 3% low and 37% (76 cases); Tauc gap 13% low and 23% (31 cases, and 1 with no value). Over amorphous materials of all sorts, they were 1% high and 2% for 50 bond lengths, and 1% high and 13% for 53 coordination numbers. No formation energy or thermal conductivity was compared.", "properties": {"density": {"bar": "met", "least_change_taken_as_resolved": "12%"}, "Young's modulus": {"bar": "missed, with an error in a change of 21% (23% among films), against a bar of 11% and 64% for predicting no change", "least_change_taken_as_resolved": "26%"}, "refractive index": {"bar": "missed, with an error in a change of 4.1% among films, against a bar of 3.5% and 19% for predicting no change", "least_change_taken_as_resolved": "7%"}, "dielectric constant κ": {"bar": "missed, with an error in a change of 37% (45% among films), against a bar of 15% and 90% for predicting no change", "least_change_taken_as_resolved": "57%"}, "mean bond length": {"bar": "missed, with an error in a change of 2.7% among films, against a bar of 2% and 22% for predicting no change", "least_change_taken_as_resolved": "4%"}, "mean coordination number": {"bar": "missed, with an error in a change of 13% (15% among films), against a bar of 10% and 69% for predicting no change", "least_change_taken_as_resolved": "17%"}}}, "atoms_in_the_cell": {"Hf": 11, "In": 14, "O": 60, "Sn": 4, "Zn": 9}, "density_g_per_cm3": 7.533, "youngs_modulus_gpa": 117.912, "mean_coordination": 5.632, "mean_bond_length_angstrom": 2.102, "formation_energy_ev_per_atom": -2.381, "bulk_modulus_gpa": 118.971, "shear_modulus_gpa": 44.168, "failures": [], "structure_from_the_learned_potential": {"cubic_cell_side_angstrom": 10.746, "positions_angstrom": {"Hf": [[6.517, 0.311, 10.317], [6.909, 10.227, 4.813], [9.313, 0.396, 7.502], [4.345, 4.229, 6.126], [9.031, 8.318, 10.214], [3.954, 1.903, 0.694], [7.29, 5.244, 5.328], [0.955, 9.476, 4.391], [1.245, 10.681, 10.436], [1.656, 6.693, 6.153], [5.617, 7.959, 0.144]], "In": [[6.809, 5.793, 8.702], [4.042, 0.886, 5.353], [10.385, 5.039, 4.099], [8.117, 7.51, 2.879], [1.039, 7.498, 9.44], [9.45, 1.97, 4.606], [9.842, 2.427, 10.076], [1.634, 9.876, 7.349], [9.784, 4.053, 7.27], [9.341, 7.791, 6.593], [2.115, 4.6, 9.337], [3.749, 1.971, 8.358], [1.214, 1.506, 2.628], [8.858, 0.302, 1.895]], "O": [[2.794, 2.696, 2.087], [6.127, 6.803, 4.67], [0.551, 7.867, 7.413], [5.622, 0.904, 4.066], [0.554, 5.025, 6.069], [0.198, 9.014, 10.713], [5.601, 3.022, 1.586], [2.635, 8.65, 5.805], [9.351, 7.258, 1.292], [3.73, 8.217, 1.04], [5.37, 1.816, 9.684], [2.859, 3.694, 7.515], [2.619, 0.9, 6.891], [2.462, 0.186, 1.353], [8.151, 0.775, 5.745], [3.965, 5.471, 2.164], [0.283, 3.037, 3.719], [4.949, 8.997, 3.757], [3.623, 3.676, 10.314], [3.565, 6.09, 5.583], [7.618, 8.819, 6.12], [9.893, 6.605, 9.499], [4.784, 6.445, 9.934], [1.513, 6.091, 0.264], [10.729, 10.187, 6.115], [7.971, 1.714, 0.275], [0.034, 0.668, 8.933], [7.241, 7.553, 9.642], [2.566, 0.109, 3.98], [8.092, 2.04, 2.919], [6.362, 7.364, 1.83], [2.646, 1.309, 9.91], [2.407, 6.364, 8.194], [6.831, 4.622, 10.458], [5.09, 0.166, 1.203], [10.509, 0.125, 3.412], [5.431, 9.501, 9.589], [7.913, 9.768, 0.461], [9.558, 3.903, 0.86], [0.304, 7.669, 4.907], [0.215, 3.882, 9.043], [9.223, 9.228, 8.336], [1.487, 5.61, 3.254], [8.853, 6.464, 4.523], [6.075, 4.796, 7.053], [3.111, 3.036, 4.934], [5.26, 7.601, 7.4], [8.027, 9.587, 3.288], [8.78, 3.875, 5.277], [10.542, 2.105, 6.478], [5.692, 4.066, 4.609], [10.688, 1.098, 0.859], [2.398, 9.194, 9.145], [5.142, 2.263, 6.796], [8.42, 5.868, 7.147], [2.016, 8.502, 2.895], [7.341, 0.265, 8.389], [8.602, 2.526, 8.231], [5.246, 9.96, 6.155], [7.449, 4.927, 2.814]], "Sn": [[3.709, 9.772, 2.423], [7.618, 3.561, 1.295], [4.665, 7.989, 5.515], [2.446, 6.801, 1.903]], "Zn": [[10.066, 5.657, 0.441], [4.954, 4.783, 0.382], [2.801, 4.142, 3.31], [6.759, 2.13, 7.817], [1.581, 2.66, 6.163], [3.833, 7.68, 8.648], [6.419, 9.256, 7.751], [5.68, 5.857, 2.947], [6.13, 2.589, 3.449]]}}, "structure_relaxed_by_dft": {"cubic_cell_side_angstrom": 10.724, "positions_angstrom": {"Hf": [[6.51, 0.322, 10.267], [6.889, 10.212, 4.805], [9.297, 0.389, 7.476], [4.324, 4.225, 6.101], [9.015, 8.294, 10.205], [3.951, 1.907, 0.687], [7.277, 5.215, 5.309], [0.939, 9.453, 4.37], [1.257, 10.658, 10.41], [1.658, 6.671, 6.134], [5.62, 7.964, 0.167]], "In": [[6.763, 5.787, 8.685], [4.013, 0.885, 5.341], [10.359, 5.034, 4.081], [8.105, 7.479, 2.9], [1.031, 7.481, 9.409], [9.427, 1.967, 4.598], [9.825, 2.418, 10.06], [1.627, 9.862, 7.327], [9.753, 4.054, 7.274], [9.315, 7.755, 6.594], [2.124, 4.605, 9.316], [3.748, 1.98, 8.333], [1.204, 1.508, 2.623], [8.829, 0.292, 1.889]], "O": [[2.761, 2.708, 2.05], [6.14, 6.799, 4.668], [0.553, 7.851, 7.385], [5.58, 0.87, 4.023], [0.559, 4.996, 6.059], [0.209, 8.988, 10.691], [5.588, 3.019, 1.582], [2.631, 8.625, 5.796], [9.354, 7.245, 1.312], [3.727, 8.192, 1.034], [5.36, 1.821, 9.66], [2.857, 3.704, 7.495], [2.598, 0.909, 6.886], [2.469, 0.195, 1.343], [8.092, 0.815, 5.746], [3.954, 5.458, 2.158], [0.282, 3.04, 3.714], [4.926, 8.942, 3.739], [3.634, 3.67, 10.28], [3.56, 6.081, 5.538], [7.624, 8.838, 6.12], [9.863, 6.58, 9.464], [4.791, 6.444, 9.916], [1.507, 6.071, 0.256], [10.688, 10.163, 6.093], [7.953, 1.7, 0.276], [0.027, 0.663, 8.918], [7.226, 7.541, 9.625], [2.549, 0.107, 3.969], [8.06, 2.03, 2.917], [6.368, 7.321, 1.832], [2.636, 1.316, 9.879], [2.419, 6.373, 8.163], [6.845, 4.631, 10.462], [5.087, 0.157, 1.183], [10.472, 0.131, 3.412], [5.396, 9.483, 9.547], [7.861, 9.718, 0.463], [9.552, 3.882, 0.883], [0.307, 7.646, 4.888], [0.229, 3.865, 9.031], [9.227, 9.205, 8.339], [1.491, 5.618, 3.269], [8.843, 6.458, 4.558], [6.056, 4.751, 7.034], [3.104, 3.015, 4.919], [5.269, 7.559, 7.388], [8.005, 9.562, 3.285], [8.769, 3.863, 5.275], [10.505, 2.087, 6.475], [5.652, 4.074, 4.57], [10.662, 1.08, 0.86], [2.394, 9.19, 9.132], [5.131, 2.244, 6.75], [8.374, 5.846, 7.139], [2.007, 8.493, 2.875], [7.334, 0.263, 8.358], [8.584, 2.516, 8.22], [5.23, 9.93, 6.138], [7.465, 4.92, 2.853]], "Sn": [[3.708, 9.758, 2.418], [7.609, 3.552, 1.314], [4.661, 7.966, 5.51], [2.437, 6.785, 1.894]], "Zn": [[10.047, 5.636, 0.439], [4.957, 4.783, 0.389], [2.796, 4.132, 3.301], [6.765, 2.116, 7.724], [1.558, 2.676, 6.154], [3.846, 7.729, 8.653], [6.41, 9.223, 7.745], [5.66, 5.837, 2.957], [6.103, 2.567, 3.453]]}}, "run_times": ["melt and quench on the learned potential PET-MAD-S 1.6 (with VASP's single points, to correct its pressure), 6 runs (98 to 103 atoms): 3,157 to 9,420 s each on 16 vCPUs (AMD EPYC, Intel Xeon).", "r²SCAN+rVV10 relaxation in VASP, 6 runs (98 to 103 atoms): 999 to 4,476 s each on 16 vCPUs (AMD EPYC, Intel Xeon).", "r²SCAN response to a field in VASP, 4 runs (98 to 103 atoms): 2,235 to 5,013 s each on 16 vCPUs (AMD EPYC).", "r²SCAN+rVV10 force constants in VASP, 4 runs (98 to 103 atoms): 2,051 to 3,138 s each on 16 vCPUs (AMD EPYC, Intel Xeon).", "r²SCAN+rVV10 elastic constants in VASP, 6 runs (98 to 103 atoms): 3,457 to 8,218 s each on 16 vCPUs (AMD EPYC, Intel Xeon).", "HSE06 levels in VASP, 4 runs (98 to 103 atoms): 322 to 496 s each on 16 vCPUs (AMD EPYC).", "r²SCAN optical spectrum in VASP, 4 runs (98 to 103 atoms): 2,044 to 3,873 s each on 16 vCPUs (AMD EPYC)."]}